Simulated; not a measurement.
{"material": "amorphous Sn₇Se₇₄S₁₉", "family": "selector and phase-change alloys", "design": {"base": "Se", "second": "Sn", "second_percent": 7, "third": "S", "third_percent": 19, "fourth": null, "fourth_percent": 0}, "nominal_atomic_percent": {"S": 19.0, "Se": 74.0, "Sn": 7.0}, "method": "A learned potential (a NEP) cooled 6 melts of about 100 atoms (starting temperature 1200 K) at 0.7 K/ps, under 0.3 GPa, and another, PET-MAD, annealed them. r²SCAN+rVV10 then relaxed each glass's atoms and volume at 0 K. The melts were cooled under a load, which was chosen to bring six trial glasses near their measured densities. So fast a quench leaves more disorder than a real glass has, and the composition may really crystallise or unmix. VASP then calculated the cells in r²SCAN+rVV10 at one k-point, without spin. A cell counts as relaxed if no force is over 0.15 eV/Å. A learned potential proposes how the ions follow a strain or a field, and directions in which it slides are pinned. That can leave one cell's modulus a fifth too high. The moduli are Voigt's averages, an upper bound. Neighbours are counted within 0.4 Å of the sum of their covalent radii but not across four-membered rings, and their means are over the atoms. The mean bond length averages each kind of bond's median. The formation energy is from the elements' crystals and molecules, whose runs had their own cutoff and k-meshes, with no correction. The electrons' responses are plain r²SCAN's. The spectrum is of independent electrons on a finer mesh, with the empty bands raised by HSE06's shift. Tauc's line is fitted where α is 100,000 to 400,000 per cm. The index is at 1550 nm, from that spectrum alone. The index leaves out the defects' absorption, below the Tauc gap or under 0.25 eV in r²SCAN. A nearly gapless cell's index can be a fifth from the others'.", "check_against_measurements": {"summary": "Against measurements on chalcogenide films and glasses, this method's mean error, and its root-mean-square error in a change, were: density 3% low and 4% (32 cases, and 1 with no value); Young's modulus 14% low and 20% (32 cases); index 7% high and 11% (18 cases); dielectric constant κ 4% high and 24% (8 cases, and 2 with no value); Tauc gap 22% low and 29% (27 cases). Over amorphous materials of all sorts, they were 1% high and 2% for 50 bond lengths, and 1% high and 13% for 53 coordination numbers. Between like materials the Tauc gap did no better than predicting no change. There were too few cases to judge dielectric constant κ. No formation energy or thermal conductivity was compared.", "properties": {"density": {"bar": "met", "least_change_taken_as_resolved": "10%"}, "Young's modulus": {"bar": "missed, with an error in a change of 20%, against a bar of 13% and 44% for predicting no change", "least_change_taken_as_resolved": "22%"}, "refractive index": {"bar": "missed, with an error in a change of 11%, against a bar of 3.5% and 22% for predicting no change", "least_change_taken_as_resolved": "13%"}, "mean bond length": {"bar": "missed, with an error in a change of 2.7% among films, against a bar of 2% and 22% for predicting no change", "least_change_taken_as_resolved": "4%"}, "mean coordination number": {"bar": "missed, with an error in a change of 13% (15% among films), against a bar of 10% and 69% for predicting no change", "least_change_taken_as_resolved": "17%"}}, "failed": {"Tauc gap, between like materials": "an error in a change of 29%, against a bar of 9% and 24% for predicting no change"}}, "remarks": ["Tauc's line is fitted to the cells' mean r²SCAN spectrum of independent electrons, raised by that much, where α is 100,000 to 400,000 cm⁻¹."], "density_g_per_cm3": {"mean": 3.95, "standard_error": 0.035, "cells": 6}, "youngs_modulus_gpa": {"mean": 11.281, "standard_error": 0.501, "cells": 6}, "refractive_index": {"mean": 2.519, "standard_error": 0.029, "cells": 4}, "static_dielectric_constant": {"mean": 7.706, "standard_error": 0.256, "cells": 4}, "tauc_gap_ev": {"mean": 1.508, "standard_error": 0.066, "cells": 4}, "mean_coordination": {"mean": 2.153, "standard_error": 0.007, "cells": 6}, "mean_bond_length_angstrom": {"mean": 2.365, "standard_error": 0.001, "cells": 6}, "formation_energy_ev_per_atom": {"mean": 0.025, "standard_error": 0.003, "cells": 6}, "reuss_lower_bound_on_youngs_modulus_gpa": 9.486, "neighbours": {"S": {"S": {"number": 0.351, "median_distance_angstrom": 2.037}, "Se": {"number": 1.456, "median_distance_angstrom": 2.21}, "Sn": {"number": 0.184, "median_distance_angstrom": 2.454}}, "Se": {"S": {"number": 0.374, "median_distance_angstrom": 2.21}, "Se": {"number": 1.297, "median_distance_angstrom": 2.356}, "Sn": {"number": 0.34, "median_distance_angstrom": 2.583}}, "Sn": {"S": {"number": 0.5, "median_distance_angstrom": 2.454}, "Se": {"number": 3.595, "median_distance_angstrom": 2.583}}}, "spectrum": {"note": "Near and below the gap it includes the defect states that so fast a quench leaves.", "photon_energy_ev": [0.5, 1.0, 1.5, 2.0, 2.5, 3.0, 3.5, 4.0, 4.5], "epsilon_2": [0.0, 0.0, 0.003, 0.912, 3.777, 5.591, 6.601, 6.767, 6.392]}, "notes_on_the_results": {"remarks": ["HSE06's highest filled and lowest empty levels at Γ, which may be a defect's, lie 1.85, 1.86, 1.91, 1.57 eV apart in the cells. It puts the six levels on each side of the gap 0.60 eV further apart, on average, than r²SCAN does.", "The cells' own indices are 2.434, 2.563, 2.520, 2.556, and those cells' mean density is 3.903 g/cm³."]}, "run_times": ["melt and quench on a learned NEP in LAMMPS, and an anneal on PET-MAD-S 1.6, 6 runs (100 atoms): 796 to 1,321 s each on 4 vCPUs (AMD EPYC, Intel Xeon).", "r²SCAN+rVV10 relaxation in VASP, 6 runs (100 atoms): 1,317 to 3,665 s each on 16 vCPUs (AMD EPYC, Intel Xeon).", "r²SCAN response to a field in VASP, 4 runs (100 atoms): 1,843 to 4,158 s each on 16 vCPUs (AMD EPYC, Intel Xeon).", "r²SCAN+rVV10 force constants in VASP, 4 runs (100 atoms): 521 to 1,025 s each on 16 vCPUs (AMD EPYC, Intel Xeon).", "r²SCAN+rVV10 elastic constants in VASP, 6 runs (100 atoms): 988 to 2,553 s each on 16 vCPUs (AMD EPYC, Intel Xeon).", "HSE06 levels in VASP, 4 runs (100 atoms): 239 to 290 s each on 16 vCPUs (AMD EPYC).", "r²SCAN optical spectrum in VASP, 4 runs (100 atoms): 475 to 911 s each on 16 vCPUs (AMD EPYC, Intel Xeon)."]}